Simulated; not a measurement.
{"material": "amorphous SiO₂/largely crystalline HfO₂ with an oxide layer of 50% Yb and 50% Zr, at 3.6×10¹⁴ cations/cm²", "family": "thinner and thicker dipole layers between amorphous silica and largely crystalline hafnia", "design": {"dopant": "Zr", "codopant": "Yb", "share": 50, "cations": 4}, "added_cations_1e14_per_cm2": {"Yb": 1.81, "Zr": 1.81}, "method": "Learned potentials made this structure. NEP89 quenched the two films, and PET-MAD relaxed them, and then, with every mass set to 25 u, melted the middle of the stack at 5000 K, held it at 3200 K for 4.5 ps, cooled it to 1400 K in 9 ps and then to 100 K, and relaxed it. r²SCAN in VASP at 420 eV (PAW, Γ point, dipole correction) then relaxed it for up to 12 steps, towards 0.12 eV/Å. Atoms tagged 0 stayed where the potentials put them, and those tagged 2 moved as one body. A threshold shift is the vacuum step of a blank, which is the same stack with a layer of HfO₂, less this stack's. The learned potential is poor for open 4f shells, so it melted Lu in place of Yb, and only the DFT relaxation tells the two apart. There Yb is trivalent, with its 4f electrons held in the core, so their levels are left out of the gap. Our DFT code has no PAW file of Eu, Gd or Yb with 4f in the core, so VASP calculated these cells. The undoped ones are our DFT code's. The blank's layer has as many cations as this one. What HSE06 adds to the blank is taken from a blank with eight. No cell was tested for whether bonds still join the silica to the hafnia.", "check_against_measurements": "At this dose the method failed its check. With La, Al and Y, mean shifts from the blank were 0.165 V off, where predicting no shift gives 0.166, though the three came out in the measured order. From the stack with no layer, which wasn't the check's zero, they were 0.05 V off. The measured values were interpolated or scaled from other doses, and the other elements and quantities are unchecked at this one. No measured shift was compared for Yb. No measured shift was compared for Zr.", "limits": "There is no silicon channel, gate metal or fixed charge, and the layer was put at the interface by hand. The potentials have no explicit long-range electrostatics. PET-MAD's energies favour large dipoles more than r²SCAN's do, so it probably exaggerates differences between layers. The slab's free faces can set its gap. The melt's height is fixed by an assumed volume for each oxide, which the added thickness mostly repeats.", "note": "This is one small glass. Its step scatters from glass to glass by 0.6 to 1.2 V, depending on the layer, so only the mean of many is a prediction. A state's shares are of its weight inside VASP's PAW spheres, and another division would give other shares.", "zero_of_the_shifts": "The blank only adds HfO₂ to HfO₂, which should shift nothing, yet its vacuum step lies 0.21 ± 0.05 V from that of the stack with no layer, for an unknown cause. So the zero of these shifts is unsure by about that much, and those from the blank were mostly more negative than the measured ones. This layer's mean shift is negative from the blank and positive from the stack with no layer, so the calculation doesn't show which way it moves a threshold.", "threshold_shift_of_all_cells_V": {"mean": -0.121, "standard_error": 0.069, "cells": 128, "mean_from_the_stack_with_no_layer": 0.092}, "r2SCAN": {"vacuum_step_hafnia_less_silica_eV": -0.013, "slab_gap_eV": 3.991, "highest_filled_state_shares": {"O": 0.93, "Si": 0.0, "Hf": 0.07, "Zr": 0.0, "Yb": 0.0}, "lowest_empty_state_shares": {"O": 0.21, "Si": 0.0, "Hf": 0.78, "Zr": 0.0, "Yb": 0.01}, "threshold_shift_V": -1.719, "largest_force_left_eV_per_angstrom": 0.328, "dopants": {"Yb": {"effective_coordination_number": 4.81, "oxygen_bond_angstrom": 2.202, "share_of_its_oxygens_on_Si": 0.33, "share_of_its_oxygens_on_Hf": 0.89}, "Zr": {"effective_coordination_number": 4.81, "oxygen_bond_angstrom": 2.062, "share_of_its_oxygens_on_Si": 0.44, "share_of_its_oxygens_on_Hf": 0.67}}, "Si_O_Si_bridges": 42, "oxygens_on_one_Si": 11, "O_O_bonds": 0}, "structure_from_the_learned_potentials": {"cell_angstrom": [10.5, 10.5, 28.0], "elements": "O O O O Si O O Si Si Si O O Si O O O O Si Si O O O O O Si Si O Si O O O O O Si Si Si O Si Si Si Si O O O O O O Si O O O O O O O O O O Si Si Si O O Si O O Si O O O Si O O O O O Hf O O Hf O O O O Hf O O O O O O O Hf O Hf O Hf O O Hf O O Hf Hf Hf Hf O Hf Hf O O Hf O O Hf O O O O O O Hf Hf O Hf O O O O O Hf Hf Hf O O Hf O Hf O O Hf O O O O Zr O Yb O Yb O Zr O O O", "tags": "10110100000110001001000101100101011111111000110110010101111011101001000121111222212212211111221112221112111221121212212121112112121222221221122211111111111", "positions_angstrom": [[1.798, 6.113, 10.703], [8.428, 9.501, 7.568], [1.006, 2.594, 9.934], [3.412, 5.818, 12.579], [6.46, 1.243, 6.092], [6.507, 9.327, 12.184], [7.334, 5.438, 5.809], [0.918, 10.482, 6.606], [5.293, 10.36, 8.337], [8.407, 6.592, 6.267], [3.147, 2.494, 6.175], [7.036, 3.109, 12.19], [6.629, 9.799, 10.703], [2.041, 4.934, 6.145], [6.105, 4.55, 8.059], [6.341, 0.931, 7.684], [5.261, 10.252, 9.936], [0.314, 2.493, 8.419], [7.405, 8.448, 8.264], [1.951, 9.604, 10.359], [0.814, 1.424, 7.329], [8.409, 8.034, 5.437], [5.873, 8.886, 7.875], [4.672, 5.278, 10.222], [0.693, 5.272, 7.013], [2.852, 8.873, 11.528], [5.202, 1.333, 12.084], [3.574, 0.929, 6.22], [9.287, 2.164, 8.812], [5.472, 2.819, 9.901], [3.861, 0.274, 7.696], [1.94, 0.497, 14.502], [2.281, 0.068, 5.708], [0.649, 9.352, 9.401], [1.917, 6.365, 12.305], [9.761, 5.318, 12.059], [4.708, 0.582, 15.336], [0.556, 6.423, 9.731], [9.044, 1.089, 10.033], [7.062, 2.78, 13.842], [1.496, 2.018, 14.264], [7.872, 6.982, 7.759], [10.147, 10.115, 5.658], [5.003, 0.852, 5.422], [3.552, 9.814, 12.589], [0.05, 7.933, 9.79], [0.218, 3.897, 7.678], [6.179, 2.176, 11.201], [1.449, 2.176, 12.608], [9.927, 5.966, 6.242], [1.153, 6.205, 8.241], [3.88, 7.782, 10.874], [7.592, 0.254, 5.432], [0.613, 5.727, 13.005], [3.555, 4.084, 8.186], [7.395, 0.898, 10.49], [1.83, 7.998, 12.554], [5.877, 6.634, 12.174], [0.372, 2.52, 11.492], [6.264, 4.364, 6.427], [4.512, 6.354, 11.437], [9.866, 10.295, 9.622], [9.824, 5.659, 10.442], [4.898, 4.13, 9.099], [9.688, 1.412, 11.455], [6.743, 2.852, 5.977], [3.355, 4.049, 6.56], [9.967, 3.74, 12.005], [0.94, 9.397, 7.81], [4.732, 4.597, 5.872], [8.635, 9.6, 5.959], [7.491, 8.723, 9.863], [4.612, 9.538, 20.763], [6.243, 8.897, 14.613], [5.844, 0.739, 18.604], [6.653, 6.331, 15.198], [7.422, 4.516, 16.045], [7.381, 0.792, 22.522], [2.083, 9.536, 20.556], [0.841, 2.538, 22.145], [7.38, 7.794, 22.534], [6.047, 3.742, 17.372], [7.38, 4.287, 22.528], [4.937, 4.292, 22.571], [2.128, 2.395, 18.474], [4.937, 7.786, 22.573], [4.616, 2.54, 20.758], [8.088, 8.632, 16.538], [8.595, 0.825, 18.954], [7.655, 0.726, 16.778], [8.521, 3.146, 17.296], [9.969, 10.414, 15.772], [6.086, 2.539, 22.151], [9.859, 9.538, 20.765], [2.657, 6.129, 18.254], [5.559, 9.012, 17.427], [7.042, 2.283, 18.377], [4.938, 0.791, 22.573], [7.332, 6.047, 20.573], [6.084, 9.538, 22.154], [3.64, 8.009, 14.914], [3.564, 2.243, 17.101], [4.365, 0.306, 17.244], [0.835, 6.039, 22.147], [9.81, 1.459, 17.006], [8.196, 10.03, 15.013], [3.161, 0.586, 18.967], [3.497, 7.788, 21.042], [6.08, 6.039, 22.154], [8.649, 8.068, 18.859], [7.162, 1.134, 13.985], [8.744, 7.79, 21.056], [3.079, 4.248, 18.926], [7.33, 9.54, 20.569], [5.203, 7.611, 16.022], [4.614, 6.04, 20.754], [10.193, 4.292, 22.576], [0.859, 7.543, 18.26], [2.134, 7.792, 22.52], [8.717, 8.694, 13.674], [9.86, 6.042, 20.761], [9.669, 7.467, 17.075], [1.751, 9.358, 18.559], [2.356, 3.312, 14.781], [3.5, 4.29, 21.039], [2.008, 5.352, 16.569], [2.695, 9.6, 16.811], [2.087, 2.541, 20.556], [0.729, 0.649, 18.235], [2.134, 4.285, 22.514], [7.393, 9.636, 18.277], [3.502, 0.789, 21.04], [8.748, 4.291, 21.054], [10.194, 0.79, 22.574], [9.863, 2.542, 20.762], [0.839, 9.536, 22.146], [8.308, 3.576, 14.533], [8.751, 0.79, 21.051], [2.134, 0.786, 22.51], [9.188, 5.637, 16.464], [7.251, 7.391, 13.409], [2.084, 6.045, 20.561], [10.191, 7.787, 22.578], [7.336, 2.544, 20.567], [0.589, 3.131, 17.504], [5.195, 10.435, 13.576], [8.513, 5.953, 12.775], [0.428, 4.346, 15.728], [5.861, 3.507, 14.721], [4.031, 4.0, 16.017], [4.392, 6.082, 17.044], [1.932, 9.047, 14.929], [3.297, 7.936, 18.957], [0.092, 2.297, 15.08], [0.499, 7.919, 15.63]]}, "structure_after_r2SCAN": {"cell_angstrom": [10.5, 10.5, 28.0], "elements": "O O O O Si O O Si Si Si O O Si O O O O Si Si O O O O O Si Si O Si O O O O O Si Si Si O Si Si Si Si O O O O O O Si O O O O O O O O O O Si Si Si O O Si O O Si O O O Si O O O O O Hf O O Hf O O O O Hf O O O O O O O Hf O Hf O Hf O O Hf O O Hf Hf Hf Hf O Hf Hf O O Hf O O Hf O O O O O O Hf Hf O Hf O O O O O Hf Hf Hf O O Hf O Hf O O Hf O O O O Zr O Yb O Yb O Zr O O O", "tags": "10110100000110001001000101100101011111111000110110010101111011101001000121111222212212211111221112221112111221121212212121112112121222221221122211111111111", "positions_angstrom": [[1.938, 6.165, 10.687], [8.428, 9.501, 7.568], [1.09, 2.588, 9.862], [3.635, 5.926, 12.559], [6.46, 1.243, 6.092], [6.575, 9.347, 12.128], [7.334, 5.438, 5.809], [0.918, 10.482, 6.606], [5.293, 10.36, 8.337], [8.407, 6.592, 6.267], [3.147, 2.494, 6.175], [7.199, 3.208, 11.975], [6.695, 9.852, 10.663], [2.041, 4.934, 6.145], [6.105, 4.55, 8.059], [6.341, 0.931, 7.684], [5.308, 10.293, 9.931], [0.314, 2.493, 8.419], [7.405, 8.448, 8.264], [2.04, 9.594, 10.28], [0.814, 1.424, 7.329], [8.409, 8.034, 5.437], [5.873, 8.886, 7.875], [4.742, 5.31, 10.198], [0.693, 5.272, 7.013], [2.974, 8.93, 11.454], [5.351, 1.344, 12.09], [3.574, 0.929, 6.22], [9.287, 2.164, 8.812], [5.444, 2.797, 9.867], [3.861, 0.274, 7.696], [2.635, 0.873, 14.493], [2.281, 0.068, 5.708], [0.686, 9.35, 9.405], [2.12, 6.412, 12.286], [9.968, 5.306, 12.106], [5.368, 0.852, 15.194], [0.652, 6.435, 9.755], [9.12, 1.104, 10.061], [7.392, 2.886, 13.627], [2.038, 2.293, 14.049], [7.872, 6.982, 7.759], [10.147, 10.115, 5.658], [5.003, 0.852, 5.422], [3.536, 9.974, 12.499], [0.106, 7.931, 9.812], [0.218, 3.897, 7.678], [6.233, 2.225, 11.155], [1.804, 2.207, 12.404], [9.927, 5.966, 6.242], [1.153, 6.205, 8.241], [4.061, 7.863, 10.845], [7.592, 0.254, 5.432], [0.857, 5.72, 13.032], [3.555, 4.084, 8.186], [7.478, 0.904, 10.462], [2.0, 8.039, 12.51], [6.146, 6.684, 12.024], [0.575, 2.517, 11.45], [6.264, 4.364, 6.427], [4.719, 6.429, 11.39], [9.912, 10.297, 9.636], [9.966, 5.638, 10.49], [4.898, 4.13, 9.099], [9.843, 1.446, 11.447], [6.743, 2.852, 5.977], [3.355, 4.049, 6.56], [10.231, 3.742, 12.022], [0.94, 9.397, 7.81], [4.732, 4.597, 5.872], [8.635, 9.6, 5.959], [7.522, 8.731, 9.849], [5.131, 9.758, 20.414], [6.746, 9.066, 14.515], [6.4, 0.988, 18.271], [7.006, 6.543, 15.035], [7.901, 4.719, 15.749], [7.9, 1.012, 22.174], [2.602, 9.757, 20.208], [1.36, 2.759, 21.796], [7.9, 8.014, 22.185], [6.588, 3.98, 17.1], [7.899, 4.507, 22.18], [5.456, 4.513, 22.222], [2.605, 2.609, 18.138], [5.456, 8.007, 22.225], [5.135, 2.761, 20.409], [8.725, 8.931, 16.254], [9.122, 1.042, 18.629], [8.252, 0.955, 16.436], [9.063, 3.376, 16.934], [10.472, 10.707, 15.18], [6.605, 2.759, 21.802], [10.378, 9.758, 20.417], [3.078, 6.356, 17.972], [6.118, 9.219, 17.207], [7.627, 2.496, 18.038], [5.458, 1.011, 22.225], [7.851, 6.267, 20.224], [6.603, 9.758, 21.806], [4.256, 8.534, 14.513], [4.044, 2.443, 16.797], [4.883, 0.532, 17.03], [1.354, 6.259, 21.798], [10.338, 1.668, 16.552], [8.654, 10.228, 14.63], [3.632, 0.813, 18.655], [4.017, 8.009, 20.693], [6.599, 6.26, 21.806], [9.15, 8.261, 18.551], [7.567, 1.26, 13.695], [9.264, 8.011, 20.707], [3.544, 4.458, 18.559], [7.849, 9.76, 20.22], [5.617, 7.864, 15.843], [5.134, 6.261, 20.406], [10.712, 4.513, 22.227], [1.331, 7.775, 18.02], [2.653, 8.012, 22.172], [9.014, 8.838, 13.263], [10.38, 6.262, 20.412], [10.174, 7.669, 16.811], [2.254, 9.566, 18.237], [2.861, 3.634, 14.46], [4.02, 4.51, 20.69], [2.344, 5.666, 16.306], [3.285, 9.738, 16.534], [2.606, 2.762, 20.208], [1.238, 0.794, 17.745], [2.653, 4.506, 22.165], [7.952, 9.867, 17.963], [4.022, 1.009, 20.691], [9.268, 4.511, 20.705], [10.713, 1.01, 22.225], [10.382, 2.763, 20.413], [1.358, 9.757, 21.798], [8.674, 3.669, 14.26], [9.27, 1.01, 20.702], [2.653, 1.007, 22.162], [9.621, 5.883, 16.129], [7.534, 7.549, 13.222], [2.604, 6.266, 20.212], [10.711, 8.007, 22.229], [7.855, 2.765, 20.219], [1.09, 3.325, 17.164], [5.336, 10.379, 13.547], [8.758, 5.993, 12.83], [0.849, 4.617, 15.427], [6.24, 3.686, 14.494], [4.52, 4.221, 15.776], [4.755, 6.307, 16.701], [2.362, 9.392, 14.665], [3.799, 8.146, 18.622], [0.598, 2.58, 14.776], [0.993, 8.226, 15.419]]}, "run_times": ["melt and quench of 2 cells with the learned potential PET-MAD, 64 runs (155 atoms): 2,494 to 3,785 s each on 4 vCPUs (AMD EPYC, Intel Xeon).", "r²SCAN relaxation in VASP, 128 runs (155 atoms): 905 to 5,719 s each on 16 vCPUs (AMD EPYC, Intel Xeon).", "HSE06 single point in VASP, 4 runs (155 atoms): 1,157 to 1,692 s each on 16 vCPUs (AMD EPYC, Intel Xeon)."]}